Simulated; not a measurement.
{"formula": "Sc2SeS", "space_group": "R-3m", "property": "orbital make-up of the electronic states", "method": {"name": "r²SCAN, with Löwdin's projections of the states", "program": "our DFT code", "known_error": "In our tests on 61 crystals, our DFT code and VASP agreed within 0.05 eV on a centre and 1 point on a share nine times in ten, but another choice of orbitals often changes a share by 10 to 60% of itself, and typically moves a centre by 0.1 eV, or by 0.3 for an early metal's d and 0.7 for a metal's p."}, "notes": ["Our DFT code projects the states on free atoms' orbitals, made orthogonal by Löwdin's method, and our own script averages over energy, so counts and shares are approximate.", "A shell's centre is the mean energy of the middle 80% of its filled states, over all its element's atoms, and its marks are the means around their 10% and 90% points. Its count includes its share of the bonds, so a formally empty shell has one too.", "Energies are from the Fermi level, and states are counted down to −17 eV. A shell may have gaps between its marks, so its centre is a mean and needn't be a level. Weight in a distant band can pull a mark far out, and the centre too.", "Densities of states are of both spins, and are converged to about 5%, except beside narrow peaks and in dips. Those at the Fermi level are averaged over about 0.1 eV, so beside a steep edge they take in its tail.", "The rest of the states lies in shells that aren't named, such as most elements' outer s, or in no orbital, as between the atoms. Most metals' empty p shells aren't projected on, so their neighbours' counts and shares take in part of that weight.", "The d shell of Sc is wide enough to take in part of the neighbours' states, so its weight in the filled states and at the Fermi level can be too high.", "These states are calculated without spin–orbit coupling, which would split Se 4p."], "caution": "The crystal's structure or ground state is in some doubt; see the notes after the results.", "structure": {"cell": {"a": 3.764, "c": 18.597}, "sites": [["Sc", "6c", 0, 0, 0.2398], ["Se", "3a", 0, 0, 0], ["S", "3b", 0, 0, 0.5]], "relaxed_in": "r²SCAN", "starting_structure": "a calculated one from the Alexandria database"}, "values": {"filled_shells": {"Sc 3d": {"electrons_per_atom": 2.0, "centre_eV": -3.38, "lower_mark_eV": null, "upper_mark_eV": -0.3}, "Se 4p": {"electrons_per_atom": 4.8, "centre_eV": -4.83, "lower_mark_eV": -6.5, "upper_mark_eV": -3.6}, "S 3p": {"electrons_per_atom": 4.7, "centre_eV": -5.89, "lower_mark_eV": -7.0, "upper_mark_eV": -4.7}}, "states_at_the_fermi_level_per_eV_per_atom": 0.48, "mean_states_per_eV_per_atom_in_ranges_from_the_fermi_level": {"−1.5 to 0 eV": 0.31, "−0.3 to 0 eV": 0.41, "0 to 0.3 eV": 0.55, "0 to 1.5 eV": 0.95}, "shares_at_the_fermi_level_percent": {"Sc 3d": 88, "Se 4p": 3, "S 3p": 2, "the rest": 7}, "states_at_the_fermi_level_per_eV_per_atom_of_its_element": {"Sc 3d": 0.84, "Se 4p": 0.065, "S 3p": 0.033}}, "ground_state": {"method": "r²SCAN", "program": "our DFT code", "energy_above_hull_meV_per_atom": 41, "magnetic_order": "none"}, "notes_on_the_results": {"notes": ["Part of Sc 3d lies far down, among the s bands, which pull its lower mark down to −9.5 eV, so that isn't given as a value.", "Within 1.5 eV of the Fermi level the density of states, per eV and atom and averaged over about 0.1 eV, is highest (1.91) at the upper end of that range. Within 1.5 eV of the Fermi level it is lowest (0.12) at the lower end of that range.", "The remaining notes are on the crystal's structure and ground state.", "The crystal lies 41 meV per atom above another structure of this formula, one built by analogy with a form of Sc₂CSe, in space group P6_3/mmc."]}, "run_times": {"this_property": ["Our DFT code, r²SCAN single point with density of states (4 atoms, 11×11×11 k-mesh, 20×20×20 k-mesh for the density of states): 9 s on 16 vCPUs (Intel Xeon)."]}}